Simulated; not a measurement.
{"material": "amorphous Dy₀.₇Ge₀.₃O₁.₆₅ on 4H-SiC", "family": "amorphous insulators on GaN and silicon carbide", "design": {"channel": "4H-SiC", "host": "Dy", "guest": "Ge", "share": 0.3, "nitrogen": 0}, "what": "one cell of amorphous Dy₀.₇Ge₀.₃O₁.₆₅", "formula": "Dy28Ge12O66", "method": "Quenched from the melt with the learned potential PET-MAD, which also gave the vibrations, and relaxed with its cell in r²SCAN (our DFT code). The gap with vibrations is from one snapshot, so its difference from the gap at rest is noisy. A gap is at Γ. It passes over one filled level for every 20 anions, and up to as many empty ones that are spread over fewer than ten atoms. The optical permittivity is from r²SCAN in VASP.", "check_against_measurements": {"summary": "Barriers for holes were compared with 18 photoemission values from three groups, mostly of simple oxides on GaN. A change of insulator within one group's values was 0.63 eV off, against 1.03 eV for predicting no change, but among the metal oxides alone it was hardly better than predicting no change. Barriers for electrons failed the same check (1.6 eV off, no better than no change), and oxynitrides, the interface's own dipole and the other properties are unchecked.", "properties": {"barrier for holes": {"bar": "missed, with an error in a change of 0.63 eV, where 0.5 was allowed and predicting no change gives 1.03", "least_change_taken_as_resolved": "0.65 eV"}}, "failed": {"barrier for electrons": "an error in a change of 1.63 eV, against a bar of 0.50 and 1.60 for predicting no change"}}, "known_limit": "Against 12 measured cases on GaN and SiC, ten of this method's conduction edges were within about 0.8 eV, as often high as low. MgO's was about 3 eV too low, and that of an oxide of Al and Ti 1.5 eV too high. So a change in the barrier for electrons between insulators was no better than predicting none. Where our DFT code holds a lanthanide's 4f shell in the core, it uses pslibrary's PAW files with an added f projector. That projector was set by agreement with VASP, so a repeat in VASP isn't wholly independent.", "caveats": ["The learned potential treated Dy as Y. DFT has Dy with its 4f shell in the core, so the edges leave out any 4f levels.", "By our own rule, a cell is partly crystallised if its cations' strongest Bragg peak is over half a perfect crystal's. Glassy ones have 0.15 to 0.4 of it, and some lie between.", "The hybrid's gaps of these glasses can miss those of real films by about 2 eV either way. Silica's is 9.9 eV against a measured 8.9 (Afanas'ev and Stesmans, 2000), and MgO's barriers on GaN are 2.3 eV for holes and 0.1 for electrons, against a measured 1.2 and 2.8 (Supardan and colleagues, 2019)."], "quench_ps": 14.4, "partly_crystallised": false, "density_g_cm3": 6.912, "optical_permittivity_zz": 3.466, "gap_ev": {"r2scan": 3.875, "hse06": 4.917, "dielectric_dependent_pbe0": 6.014, "dielectric_dependent_pbe0_with_vibrations": 5.798}, "cations": {"Dy": {"anions_around": 6.429, "median_bond_angstrom": 2.299}, "Ge": {"anions_around": 4.083, "median_bond_angstrom": 1.761}}, "largest_force_left_ev_angstrom": 0.026, "structure_from_learned_potential": {"lattice_angstrom": [[11.68, 0.0, 0.0], [0.0, 11.68, 0.0], [0.0, 0.0, 11.68]], "sites_fractional": [["Dy", 0.9866, 0.7431, 0.9979], ["O", 0.2471, 0.1631, 0.0224], ["O", 0.4596, 0.0241, 0.67], ["Dy", 0.6614, 0.2834, 0.5274], ["Ge", 0.1232, 0.4489, 0.404], ["O", 0.8676, 0.7925, 0.3912], ["O", 0.1571, 0.1384, 0.3973], ["Ge", 0.5311, 0.7865, 0.4011], ["O", 0.103, 0.3954, 0.9553], ["O", 0.0832, 0.9013, 0.398], ["O", 0.4015, 0.0849, 0.4413], ["O", 0.9981, 0.4693, 0.7308], ["O", 0.8963, 0.2879, 0.8843], ["O", 0.929, 0.5548, 0.0112], ["Ge", 0.7872, 0.5751, 0.9629], ["Dy", 0.1705, 0.8501, 0.7735], ["Ge", 0.5401, 0.9512, 0.0348], ["O", 0.1236, 0.0112, 0.1784], ["Dy", 0.8562, 0.1565, 0.7375], ["Dy", 0.3789, 0.3908, 0.6551], ["O", 0.7045, 0.7431, 0.2403], ["Dy", 0.2389, 0.809, 0.4915], ["Dy", 0.2348, 0.8425, 0.1072], ["Ge", 0.3482, 0.0672, 0.5812], ["O", 0.2173, 0.6785, 0.3681], ["O", 0.7093, 0.4503, 0.574], ["O", 0.0782, 0.7425, 0.1597], ["Dy", 0.9062, 0.2107, 0.3007], ["O", 0.8501, 0.6351, 0.6346], ["O", 0.1148, 0.2632, 0.7696], ["O", 0.7498, 0.2938, 0.3653], ["O", 0.4234, 0.2816, 0.7999], ["Dy", 0.085, 0.2247, 0.5805], ["Dy", 0.4417, 0.8357, 0.7003], ["O", 0.2099, 0.4118, 0.5443], ["Ge", 0.7586, 0.6913, 0.3702], ["O", 0.8045, 0.0467, 0.9062], ["O", 0.2524, 0.9562, 0.6197], ["O", 0.0279, 0.0816, 0.9778], ["Dy", 0.3331, 0.2665, 0.4099], ["Dy", 0.2632, 0.3029, 0.9026], ["O", 0.0683, 0.5145, 0.2685], ["Dy", 0.6633, 0.594, 0.6828], ["Dy", 0.3256, 0.5813, 0.2588], ["Dy", 0.7092, 0.432, 0.2445], ["Ge", 0.017, 0.3614, 0.8325], ["O", 0.8767, 0.8846, 0.0746], ["Dy", 0.4537, 0.0327, 0.2666], ["O", 0.2901, 0.9293, 0.3058], ["O", 0.0363, 0.7084, 0.7986], ["Ge", 0.1622, 0.0076, 0.3268], ["Dy", 0.0136, 0.4227, 0.1176], ["Dy", 0.5514, 0.1435, 0.7846], ["O", 0.6165, 0.8226, 0.0259], ["Dy", 0.3433, 0.6258, 0.9083], ["O", 0.6516, 0.2603, 0.8816], ["O", 0.0187, 0.3368, 0.4229], ["O", 0.849, 0.347, 0.1575], ["O", 0.5082, 0.5907, 0.9593], ["O", 0.7225, 0.5046, 0.8492], ["O", 0.7063, 0.552, 0.0882], ["O", 0.4063, 0.9391, 0.0997], ["O", 0.6113, 0.0342, 0.1403], ["O", 0.4694, 0.7039, 0.2926], ["O", 0.4956, 0.4731, 0.228], ["O", 0.8083, 0.7162, 0.912], ["O", 0.4227, 0.2283, 0.241], ["O", 0.4788, 0.3249, 0.5088], ["O", 0.9881, 0.0719, 0.6264], ["Dy", 0.7579, 0.9371, 0.2401], ["O", 0.6433, 0.705, 0.4705], ["O", 0.6883, 0.1492, 0.6589], ["Ge", 0.9343, 0.7442, 0.6895], ["Ge", 0.4706, 0.3416, 0.1523], ["O", 0.5079, 0.5013, 0.7274], ["O", 0.0428, 0.7957, 0.5932], ["O", 0.2604, 0.7171, 0.6575], ["O", 0.8994, 0.2857, 0.6157], ["O", 0.6056, 0.7702, 0.7377], ["O", 0.285, 0.2018, 0.5998], ["O", 0.3381, 0.8029, 0.8513], ["O", 0.3952, 0.3759, 0.0268], ["O", 0.3221, 0.6708, 0.0932], ["O", 0.2545, 0.4172, 0.3267], ["Dy", 0.5511, 0.4185, 0.8928], ["Dy", 0.5599, 0.6703, 0.1184], ["O", 0.6142, 0.3162, 0.1132], ["O", 0.5842, 0.9168, 0.3462], ["O", 0.1306, 0.8533, 0.9553], ["O", 0.053, 0.56, 0.4897], ["Dy", 0.1477, 0.5642, 0.6661], ["O", 0.8558, 0.0399, 0.3674], ["Dy", 0.7615, 0.238, 0.0214], ["Dy", 0.0334, 0.6922, 0.3298], ["Ge", 0.8985, 0.0215, 0.0223], ["Dy", 0.9301, 0.9396, 0.5127], ["O", 0.8516, 0.8694, 0.7069], ["O", 0.058, 0.2413, 0.1708], ["O", 0.4313, 0.8088, 0.5093], ["O", 0.5563, 0.9904, 0.8914], ["Dy", 0.7148, 0.8634, 0.8532], ["O", 0.8167, 0.5549, 0.3599], ["O", 0.2679, 0.4858, 0.7932], ["Ge", 0.1198, 0.1352, 0.0871], ["Dy", 0.8921, 0.4595, 0.5513], ["O", 0.8432, 0.1027, 0.1384]]}, "structure_after_r2scan": {"lattice_angstrom": [[11.752, 0.008, -0.028], [0.008, 11.848, 0.049], [-0.028, 0.049, 11.177]], "sites_fractional": [["Dy", 0.9881, 0.74, 0.0052], ["O", 0.2445, 0.1649, 0.0127], ["O", 0.4429, 0.0367, 0.6779], ["Dy", 0.659, 0.2835, 0.5303], ["Ge", 0.123, 0.4506, 0.3977], ["O", 0.8735, 0.7865, 0.3945], ["O", 0.1489, 0.1265, 0.3987], ["Ge", 0.5367, 0.7882, 0.4079], ["O", 0.1041, 0.3954, 0.957], ["O", 0.0909, 0.8909, 0.3972], ["O", 0.3925, 0.0917, 0.4407], ["O", 0.9982, 0.4637, 0.7237], ["O", 0.895, 0.2886, 0.8885], ["O", 0.9286, 0.5509, 0.0151], ["Ge", 0.7886, 0.574, 0.9644], ["Dy", 0.1651, 0.8466, 0.7692], ["Ge", 0.5437, 0.9527, 0.0332], ["O", 0.1376, 0.0063, 0.1693], ["Dy", 0.8504, 0.1586, 0.7382], ["Dy", 0.3815, 0.4036, 0.6488], ["O", 0.7023, 0.7451, 0.2459], ["Dy", 0.2598, 0.807, 0.4906], ["Dy", 0.2474, 0.8399, 0.0788], ["Ge", 0.3326, 0.0728, 0.5825], ["O", 0.2241, 0.662, 0.3899], ["O", 0.701, 0.4511, 0.576], ["O", 0.0987, 0.742, 0.161], ["Dy", 0.9036, 0.2046, 0.3063], ["O", 0.846, 0.6322, 0.6341], ["O", 0.1085, 0.2612, 0.7681], ["O", 0.7428, 0.2846, 0.363], ["O", 0.4309, 0.2923, 0.7956], ["Dy", 0.0775, 0.221, 0.5765], ["Dy", 0.4463, 0.8569, 0.7243], ["O", 0.2164, 0.4198, 0.5338], ["Ge", 0.7632, 0.689, 0.3758], ["O", 0.7988, 0.0452, 0.9058], ["O", 0.243, 0.9572, 0.6183], ["O", 0.0233, 0.0818, 0.97], ["Dy", 0.3269, 0.2706, 0.4065], ["Dy", 0.2632, 0.3084, 0.8956], ["O", 0.0682, 0.5245, 0.2632], ["Dy", 0.6574, 0.6015, 0.6798], ["Dy", 0.3229, 0.5809, 0.2536], ["Dy", 0.7064, 0.4318, 0.2484], ["Ge", 0.0152, 0.3597, 0.8339], ["O", 0.8768, 0.8829, 0.0749], ["Dy", 0.4552, 0.0361, 0.2688], ["O", 0.2987, 0.9253, 0.315], ["O", 0.0388, 0.6956, 0.8036], ["Ge", 0.1676, 0.999, 0.3251], ["Dy", 0.0119, 0.416, 0.1225], ["Dy", 0.5504, 0.1468, 0.7857], ["O", 0.6222, 0.8277, 0.0326], ["Dy", 0.3572, 0.6255, 0.8839], ["O", 0.6593, 0.2635, 0.8721], ["O", 0.021, 0.3365, 0.4142], ["O", 0.8453, 0.3441, 0.1607], ["O", 0.5175, 0.5933, 0.9563], ["O", 0.7226, 0.505, 0.8466], ["O", 0.7069, 0.5564, 0.0949], ["O", 0.4105, 0.9434, 0.0992], ["O", 0.6145, 0.0432, 0.1345], ["O", 0.4657, 0.7054, 0.3019], ["O", 0.4936, 0.4748, 0.2343], ["O", 0.8099, 0.7132, 0.9114], ["O", 0.425, 0.2297, 0.2383], ["O", 0.4766, 0.3246, 0.5042], ["O", 0.9838, 0.072, 0.6305], ["Dy", 0.7562, 0.935, 0.2419], ["O", 0.6479, 0.7058, 0.4801], ["O", 0.6837, 0.1411, 0.6564], ["Ge", 0.936, 0.7332, 0.6915], ["Ge", 0.4681, 0.3476, 0.1531], ["O", 0.4956, 0.5209, 0.731], ["O", 0.0495, 0.7783, 0.5924], ["O", 0.272, 0.7158, 0.6747], ["O", 0.8869, 0.281, 0.6028], ["O", 0.6053, 0.7759, 0.7432], ["O", 0.2734, 0.2068, 0.6009], ["O", 0.3296, 0.8152, 0.8754], ["O", 0.3913, 0.3838, 0.0239], ["O", 0.332, 0.6688, 0.082], ["O", 0.248, 0.4131, 0.3056], ["Dy", 0.5556, 0.419, 0.8961], ["Dy", 0.559, 0.6732, 0.1206], ["O", 0.6096, 0.3272, 0.1022], ["O", 0.5846, 0.918, 0.3477], ["O", 0.113, 0.8614, 0.9489], ["O", 0.0447, 0.554, 0.4888], ["Dy", 0.1447, 0.5693, 0.6615], ["O", 0.856, 0.0321, 0.3732], ["Dy", 0.759, 0.2345, 0.0263], ["Dy", 0.044, 0.6966, 0.3398], ["Ge", 0.8993, 0.0192, 0.0216], ["Dy", 0.9397, 0.9341, 0.516], ["O", 0.8626, 0.8619, 0.7069], ["O", 0.053, 0.2326, 0.1691], ["O", 0.4439, 0.8171, 0.5254], ["O", 0.5526, 0.9815, 0.8791], ["Dy", 0.7232, 0.8633, 0.8544], ["O", 0.8107, 0.5508, 0.3653], ["O", 0.2636, 0.4841, 0.7886], ["Ge", 0.1194, 0.1325, 0.0809], ["Dy", 0.886, 0.4583, 0.55], ["O", 0.8446, 0.0983, 0.1424]]}, "run_times": ["r²SCAN and HSE06 on the channel's crystal in our DFT code (8 atoms): 8 s on 16 vCPUs (Intel Xeon).", "melt, quench and vibrations of the glass with PET-MAD, 6 runs (106 atoms): 1,355 to 1,672 s each on 4 vCPUs (Intel Xeon).", "r²SCAN relaxation of the glass in our DFT code, 6 runs (106 atoms): 428 to 1,085 s each on 16 vCPUs (Intel Xeon).", "levels of the glass in our DFT code, once with HSE06 and twice with dielectric-dependent PBE0, 6 runs (106 atoms): 385 to 547 s each on 16 vCPUs (Intel Xeon).", "melt and quench of the insulator on the channel with PET-MAD, 10 runs (278 atoms): 793 to 1,710 s each on 16 vCPUs (AMD EPYC, Intel Xeon).", "r²SCAN relaxation of the stack in our DFT code, 10 runs (374 atoms): 296 to 803 s each on 16 vCPUs (Intel Xeon)."]}